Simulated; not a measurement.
{"formula": "Ca2IrAl3", "space_group": "P6_3/mmc", "property": "orbital make-up of the electronic states", "method": {"name": "r²SCAN, with Löwdin's projections of the states", "program": "our DFT code", "known_error": "In our tests on 61 crystals, our DFT code and VASP agreed within 0.05 eV on a centre and 1 point on a share nine times in ten, but another choice of orbitals often changes a share by 10 to 60% of itself, and typically moves a centre by 0.1 eV, or by 0.3 for an early metal's d and 0.7 for a metal's p."}, "notes": ["Our DFT code projects the states on free atoms' orbitals, made orthogonal by Löwdin's method, and our own script averages over energy, so counts and shares are approximate.", "A shell's centre is the mean energy of the middle 80% of its filled states, over all its element's atoms, and its marks are the means around their 10% and 90% points. Its count includes its share of the bonds, so a formally empty shell has one too.", "Energies are from the Fermi level, and states are counted down to −12 eV, or −17 for Al 3p. A shell may have gaps between its marks, so its centre is a mean and needn't be a level. Weight in a distant band can pull a mark far out, and the centre too.", "Densities of states are of both spins, and are converged to about 5%, except beside narrow peaks and in dips. Those at the Fermi level are averaged over about 0.1 eV, so beside a steep edge they take in its tail.", "The rest of the states lies in shells that aren't named, such as most elements' outer s, or in no orbital, as between the atoms. Most metals' empty p shells aren't projected on, so their neighbours' counts and shares take in part of that weight.", "The empty d shell of Ca is projected on for the shares, and not for the counts.", "The d shell of Ca is wide enough to take in part of the neighbours' states, so its weight at the Fermi level can be too high.", "These states are calculated without spin–orbit coupling, which would split Ir 5d."], "structure": {"cell": {"a": 5.571, "c": 8.706}, "sites": [["Ca", "4f", "1/3", "2/3", 0.0537], ["Ir", "2a", 0, 0, 0], ["Al", "6h", 0.841, 0.682, 0.25]], "relaxed_in": "r²SCAN", "starting_structure": "a calculated one from the Open Quantum Materials Database"}, "values": {"filled_shells": {"Ir 5d": {"electrons_per_atom": 8.3, "centre_eV": -2.54, "lower_mark_eV": -4.1, "upper_mark_eV": -1.3}, "Al 3p": {"electrons_per_atom": 2.6, "centre_eV": -2.72, "lower_mark_eV": -6.3, "upper_mark_eV": -0.4}}, "states_at_the_fermi_level_per_eV_per_atom": 0.46, "mean_states_per_eV_per_atom_in_ranges_from_the_fermi_level": {"−1.5 to 0 eV": 0.49, "−0.3 to 0 eV": 0.55, "0 to 0.3 eV": 0.36, "0 to 1.5 eV": 0.32}, "shares_at_the_fermi_level_percent": {"Al 3p": 49, "Ca 3d": 23, "Ir 5d": 17, "the rest": 11}, "states_at_the_fermi_level_per_eV_per_atom_of_its_element": {"Ca 3d": 0.31, "Ir 5d": 0.47, "Al 3p": 0.45}}, "ground_state": {"method": "r²SCAN", "program": "our DFT code", "energy_above_hull_meV_per_atom": 0, "magnetic_order": "none"}, "notes_on_the_results": {"notes": ["Within 1.5 eV of the Fermi level the density of states, per eV and atom and averaged over about 0.1 eV, is highest (0.72) at the upper end of that range. Within 1.5 eV of the Fermi level it is lowest (0.14) at +1.10 eV."]}, "run_times": {"this_property": ["Our DFT code, r²SCAN single point with density of states, 2 runs (12 atoms, 256 k-points, 1,568-point k-mesh for the density of states): 12 to 13 s each on 16 vCPUs (AMD EPYC).", "Of these, the runs added for the analysis of the shells (methods run: r²SCAN) used 3.2 vCPU-minutes.", "Of these, the runs added for the analysis of the Fermi level (methods run: r²SCAN) used 3.5 vCPU-minutes.", "A calculation may also rest on runs that weren't added for it."]}}